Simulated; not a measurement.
{"formula": "CsMnPO3F3", "space_group": "P2_1", "property": "effective masses", "method": {"name": "r²SCAN+U without spin–orbit coupling or phonons, as the bare bands' conductivity masses, averaged over each edge's carriers at 300 K", "program": "The DFT code and BoltzTraP2 26.3.1"}, "notes": ["A carrier's mass is the harmonic mean over directions.", "The distance to the next band is the least at one k-point, among the states within 0.1 eV of the edge.", "The moments are held in their order, which a real crystal may have lost at 300 K. Another order, even of nearly the same energy, can halve or double a heavy mass.", "Values are capped at 50 mₑ. A heavier mass is only rough, and the interpolation's noise can make it far too light.", "These masses can depend strongly on the U, and with the same U two codes differed by a quarter in one of our tests. Real carriers in such a crystal may hop as small polarons, which are left out.", "Coordinates of k are in the reciprocal axes of the conventional cell.", "The remaining notes are on the crystal's structure and ground state.", "In our tests on oxides, the gap in r²SCAN with a U missed measured ones by 0.5 eV on average, and was about as often too wide as too narrow.", "r²SCAN+U can choose the wrong magnetic order, or give one to a crystal that really has none."], "caution": "Some of these results are doubtful; see the notes after them.", "structure": {"cell": {"a": 7.595, "b": 9.949, "c": 7.667, "beta": 100.17}, "sites": [["Cs", "2a", 0.2345, 0, 0.2896], ["Cs", "2a", 0.2576, 0.2478, 0.7848], ["Mn", "2a", 0.0228, 0.8708, 0.7655], ["Mn", "2a", 0.2624, 0.6295, 0.4646], ["P", "2a", 0.1641, 0.632, 0.0518], ["P", "2a", 0.3959, 0.3523, 0.3598], ["O", "2a", 0.0394, 0.7115, 0.9119], ["O", "2a", 0.114, 0.4861, 0.0507], ["O", "2a", 0.1784, 0.7034, 0.2308], ["O", "2a", 0.2045, 0.3045, 0.357], ["O", "2a", 0.4156, 0.5046, 0.3656], ["O", "2a", 0.4782, 0.7773, 0.5017], ["F", "2a", 0.0036, 0.5151, 0.3972], ["F", "2a", 0.1259, 0.7594, 0.5583], ["F", "2a", 0.2337, 0.9386, 0.8778], ["F", "2a", 0.3176, 0.5404, 0.6736], ["F", "2a", 0.3559, 0.6426, 0.0067], ["F", "2a", 0.4404, 0.3103, 0.1759]], "relaxed_in": "r²SCAN+U (U = 1.7 eV on Mn)", "starting_structure": "a measured one from the Crystallography Open Database"}, "values": {"electron_mass_mₑ": 29, "electron_masses_by_direction_mₑ": {"along c": 10, "along b": "over 50", "normal to the bc plane": "over 50"}, "electron_density_of_states_mass_mₑ": 15, "effective_density_of_conduction_states_at_300_K_per_cm3": 1.5e+21, "conduction_bottom_at": "zone-boundary point k = (0, 0, 0.5)", "distance_to_the_next_conduction_band_of_its_spin_eV": 0.03, "hole_mass_mₑ": 10, "hole_masses_by_direction_mₑ": {"along a": 4.3, "along b": 26, "normal to the ab plane": 37}, "hole_density_of_states_mass_mₑ": 8.6, "effective_density_of_valence_states_at_300_K_per_cm3": 6.3e+20, "valence_top_at": "zone-boundary point k = (0, 0.5, 0)", "distance_to_the_next_valence_band_of_its_spin_eV": 0.27}, "ground_state": {"method": "r²SCAN+U", "program": "dft", "energy_above_hull_meV_per_atom": 0, "magnetic_order": "antiferromagnetic", "kind_of_order_is_decided_in_this_method": false}, "notes_on_the_results": {"notes": ["Electrons, whose edge lies at the zone-boundary point k = (0, 0, 0.5): 10.3 mₑ along c, 340 along b and 500 normal to the bc plane, with a harmonic mean of 29.4. Their density-of-states mass, with all bands and valleys, is 15.0 mₑ. At the edge's own wavevector, the next band of its spin lies 0.14 eV higher. Among the states within 0.1 eV of the edge, that vertical distance falls to about 0.03 eV.", "The valence band comes within 0.02 eV of its top at the zone-boundary point k = (0, 0, 0.5) too.", "The gap of these bands, 2.20 eV, is well under HSE06's, 3.87, but HSE06 can overstate the gaps of such compounds, so either may be the nearer.", "The remaining notes are on the crystal's structure and ground state.", "The magnetic order is undecided, since the lowest states are too close to rank with confidence.", "The gap depends on the order: in r²SCAN+U and on the same k-points, another state, with a net moment of 4.0 μB per formula unit, has a gap that is 0.22 eV narrower."], "on_the_method": {"known_error": "We have no test on magnets or on bands as narrow as its electrons' and holes', whose masses depend strongly on the functional and the U, and whose real carriers often hop as small polarons."}}, "run_times": {"this_property": ["r²SCAN+U single point with band energies, 5 runs (36 atoms, 72 k-points, spin-polarised): from 83 s (bands at 1 k-point) to 7.3 min (bands at 320 k-points) on 16 vCPUs (AMD EPYC), summing to 23 min.", "BoltzTraP2, band interpolation and Boltzmann transport (36 atoms, 8 bands, 313 irreducible k-points): 4 s on 4 vCPUs (AMD EPYC).", "Together these used 6.1 vCPU-hours."]}}